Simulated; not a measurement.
{"formula": "GeS2", "space_group": "P2_1/c", "property": "the gap and the moments in a hybrid functional", "method": {"name": "a hybrid functional, starting from the crystal as relaxed in r²SCAN+rVV10", "program": "dft", "settings": {"hybrid": "r2SCANh"}, "run_in": "r²SCANh", "as_run": ["The DFT code calculated the crystal as relaxed in r²SCAN+rVV10, with no atom moved, in r²SCANh, which has 10% exact exchange at every range, with the rest of exchange and correlation from r²SCAN."], "in_general": "Bands and any moments are made self-consistent in the hybrid from the ground state's magnetic order, with atoms held and without spin–orbit coupling. The less a crystal screens, the more exact exchange it needs. In our tests against 125 nonmagnetic solids' measured gaps, HSE06 was mostly nearer where PBE0 gave under 5 eV, which averaged 0.5 too wide. PBE0 was nearer above. Beyond 6.5 eV both fell short. The DFT code gives the levels and the moments, and our own scripts find the band edges among them."}, "notes": ["The DFT code calculated the crystal as relaxed in r²SCAN+rVV10, with no atom moved, in r²SCANh, which has 10% exact exchange at every range, with the rest of exchange and correlation from r²SCAN."], "values": {"band_gap_by_r²SCANh_in_eV": 3.4}, "structure": {"cell": {"a": 6.719, "b": 16.122, "c": 11.445, "beta": 90.79}, "sites": [["Ge", "4e", 0.1576, 0.1527, 0.279], ["Ge", "4e", 0.1734, 0.6925, 0.7761], ["Ge", "4e", 0.329, 0.1516, 0.7208], ["Ge", "4e", 0.3399, 0.5026, 0.7045], ["S", "4e", 0.0731, 0.1691, 0.5998], ["S", "4e", 0.1686, 0.6772, 0.2133], ["S", "4e", 0.1763, 0.6091, 0.622], ["S", "4e", 0.2213, 0.0364, 0.3779], ["S", "4e", 0.2727, 0.1129, 0.1053], ["S", "4e", 0.3293, 0.2442, 0.8633], ["S", "4e", 0.3332, 0.0257, 0.8006], ["S", "4e", 0.4202, 0.6677, 0.9019]], "relaxed_in": "r²SCAN+rVV10", "starting_structure": "a measured one from the Crystallography Open Database"}, "notes_on_the_results": {"notes": ["Band gap (r²SCANh): 3.40 eV, direct, at Γ. The valence bands are as high at a point near k = (0, 0, 0.22), to within 0.01 eV. r²SCAN+rVV10's own gap is 2.72 eV, and direct. Here k is in the reciprocal axes of the conventional cell."]}, "run_times": {"this_calculation": ["r²SCANh single point with band energies (48 atoms, 4 k-points, bands at 8 k-points): 95 s on 32 vCPUs (AMD EPYC)."]}}